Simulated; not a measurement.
{"formula": "Y5GaSe5", "space_group": "C2/m", "property": "relaxed structure and formation energy", "method": {"name": "r²SCAN+rVV10", "program": "dft"}, "notes": ["A learned potential took the relaxation's first steps, and DFT finished it. No distortion of lower symmetry was looked for, except any that an order of spins or orbitals brings, so the crystal may be unstable against one.", "The hull is built from a list of measured and predicted phases of these elements, in the same method. Most of those were relaxed by a learned potential and then loosely by DFT, which in a few left the potential's cell as it was.", "In our tests the cohesive energies of 22 transition metals missed by 0.4 eV per atom on average, and a compound carries its elements' errors in proportion.", "The states at the Fermi level are averaged over about 0.1 eV.", "A label such as Y1 counts that element's sites, in the structure's order.", "The formation energy is relative to hcp Y (ferromagnetic in r²SCAN+rVV10, unlike the real metal; the moments lower that metal by about 40 meV per Y atom), α-Ga and trigonal Se.", "Our list of phases has no other structure of this formula, so none was compared."], "values": {"formation_energy_eV_per_atom": -1.914, "energy_above_hull_meV_per_atom": 43, "cohesive_energy_eV_per_atom": 5.39, "band_gap_eV": 0.0, "states_at_fermi_level_per_eV_per_atom": 0.11, "unenhanced_sommerfeld_coefficient_mJ_per_K2_per_mol_of_atoms": 0.27, "density_g_per_cm3": 5.23, "volume_Å3_per_atom": 26.26, "magnetic_order": "none", "dimensions_of_bonding": 3, "is_polar": false, "nearest_neighbours_Å": {"Y–Se": 2.82, "Y–Ga": 2.83}, "neighbours": {"Y1": "2 Ga at 2.88 Å and 4 Se (2 at 2.92 and 2 at 2.93 Å)", "Y2 and Y3": "1 Ga at 2.83 to 2.85 Å and 5 Se at 2.82 to 2.92 Å", "Ga": "6 Y (2 at 2.83, 2 at 2.85 and 2 at 2.88 Å) [octahedron]", "Se1": "4 Y (2 at 2.82 and 2 at 2.86 Å)", "Se2 and Se3": "5 Y at 2.88 to 2.93 Å"}, "shortest_distances_of_other_pairs_Å": {"Y–Y": 3.96}, "lowest_mixture_of_other_formulas": [{"formula": "Y5Se6", "space_group": "C2/m", "share_of_atoms": 0.615, "formation_energy_eV_per_atom": -2.163, "structure_is_from": "Alexandria"}, {"formula": "Y5GaSe4", "space_group": "I4/m", "share_of_atoms": 0.21, "formation_energy_eV_per_atom": -1.856, "structure_is_from": "Alexandria"}, {"formula": "Y2Ga2Se", "space_group": "R-3m", "share_of_atoms": 0.175, "formation_energy_eV_per_atom": -1.355, "structure_is_by_analogy": true}], "energy_above_that_mixture_meV_per_atom": 43}, "structure": {"cell": {"a": 12.989, "b": 5.754, "c": 8.146, "beta": 108.41}, "sites": [["Y", "2a", 0, 0, 0], ["Y", "4i", 0.3377, 0, 0.6689], ["Y", "4i", 0.341, 0, 0.1712], ["Ga", "2b", 0, 0.5, 0], ["Se", "2d", 0, 0.5, 0.5], ["Se", "4i", 0.1705, 0, 0.837], ["Se", "4i", 0.1729, 0, 0.3345]], "relaxed_in": "r²SCAN+rVV10", "before_relaxation": {"source": "a calculated one from the Alexandria database", "space_group": "C2/m", "cell": {"a": 13.047, "b": 5.795, "c": 8.203, "beta": 108.42}, "sites": [["Y", "2a", 0, 0, 0], ["Y", "4i", 0.3366, 0, 0.6673], ["Y", "4i", 0.3399, 0, 0.1716], ["Ga", "2b", 0, 0.5, 0], ["Se", "2d", 0, 0.5, 0.5], ["Se", "4i", 0.1702, 0, 0.8373], ["Se", "4i", 0.172, 0, 0.3341]]}}, "notes_on_the_results": {"notes": ["Through its 4 Se, Y1 shares edges with 2 Y, and corners with 12 Y (Y–Se–Y 88 to 179°). Through its 5 Se, Y2 shares edges with 5 Y, and corners with 9 Y (Y–Se–Y 88 to 180°). Through its 5 Se, Y3 shares edges with 6 Y, and corners with 7 Y (Y–Se–Y 88 to 180°). That count leaves out Ga.", "The relaxed crystal is itself among the listed phases, one from Alexandria.", "No lower state came from starting with parallel spins.", "It has no gap, as the valence and conduction bands overlap, by at least 0.34 eV."], "on_the_method": {"known_error": "On compounds with a large volume per atom in our tests, it missed measured formation enthalpies by 0.06 eV per atom and volumes by 1.7% on average. Its competing phases and elements may have used any of our builds. Put on one zero, their energies agreed within 0.13 meV per atom in nine of ten, but about one magnetic run in fifty ended in another state."}}, "run_times": {"relaxation_and_ground_state": ["The learned potential PET-MAD, first guess at the structure, which DFT may not use (11 atoms): 10 s on 4 vCPUs (AMD EPYC).", "r²SCAN+rVV10 single point (11 atoms, 36 k-points, spin-polarised): 16 s on 4 vCPUs (AMD EPYC).", "r²SCAN+rVV10 single point, 4 runs (11 atoms): from 6 s (120 k-points, light settings) to 14 s (288 k-points) on 16 vCPUs, summing to 41 s.", "r²SCAN+rVV10 relaxation (11 atoms, 135 k-points, 6 steps): 16 s on 16 vCPUs (AMD EPYC).", "r²SCAN+rVV10 single point with band energies, 3 runs (11 atoms, 200 k-points): from 10 s (bands at 37 k-points) to 22 s (bands at 238 k-points) on 16 vCPUs (AMD EPYC), summing to 45 s.", "Together these used 29 vCPU-minutes."]}}